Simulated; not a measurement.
{"formula": "NaMgAsTe3", "space_group": "P2_1/m", "property": "relaxed structure and formation energy", "method": {"name": "r²SCAN+rVV10", "program": "dft"}, "notes": ["The values with spin–orbit coupling rest on a further run, with no atom moved. All the others leave it out.", "The hull is built from a list of measured and predicted phases of these elements, in the same method. Most of those were relaxed by a learned potential and then loosely by DFT, which in a few left the potential's cell as it was.", "A label such as Te1 counts that element's sites, in the structure's order.", "The formation energy is relative to bcc Na, hcp Mg, grey As and trigonal Te.", "Our list of phases has no other structure of this formula, so none was compared.", "Without spin–orbit coupling, a narrow gap in r²SCAN+rVV10 of a compound of Sb, Te, Hg or Tl can be too wide as well as too narrow."], "caution": "Some of these results are doubtful; see the notes after them.", "structure": {"cell": {"a": 8.126, "b": 4.281, "c": 10.54, "beta": 101.04}, "sites": [["Na", "2e", 0.1313, 0.25, 0.1565], ["Mg", "2e", 0.8394, 0.25, 0.4256], ["As", "2e", 0.4315, 0.25, 0.8324], ["Te", "2e", 0.0138, 0.25, 0.6813], ["Te", "2e", 0.4943, 0.25, 0.3298], ["Te", "2e", 0.7103, 0.25, 1.0086]], "relaxed_in": "r²SCAN+rVV10", "before_relaxation": {"source": "a calculated one from the Alexandria database", "space_group": "P2_1/m", "cell": {"a": 9.042, "b": 4.322, "c": 10.356, "beta": 102.52}, "sites": [["Na", "2e", 0.196, 0.25, 0.2], ["Mg", "2e", 0.8623, 0.25, 0.4194], ["As", "2e", 0.4094, 0.25, 0.8348], ["Te", "2e", 0.0085, 0.25, 0.6914], ["Te", "2e", 0.546, 0.25, 0.3407], ["Te", "2e", 0.6854, 0.25, 0.9886]]}}, "values": {"formation_energy_eV_per_atom": -0.59, "energy_above_hull_meV_per_atom": 57, "cohesive_energy_eV_per_atom": 2.84, "band_gap_eV": 1.01, "gap_is_direct": false, "least_direct_gap_eV": 1.14, "density_g_per_cm3": 4.66, "volume_Å3_per_atom": 29.99, "magnetic_order": "none", "formation_energy_with_spin_orbit_eV_per_atom": -0.585, "band_gap_with_spin_orbit_eV": 0.91, "least_direct_gap_with_spin_orbit_eV": 0.98, "dimensions_of_bonding": 3, "is_polar": false, "nearest_neighbours_Å": {"As–Te": 2.64, "Mg–Te": 2.79, "Na–Te": 3.11}, "neighbours": {"Na": "6 Te at 3.11 to 3.48 Å [NaTe₆ octahedron, uneven bonds, angles 79 to 103°]", "Mg": "4 Te at 2.79 Å [MgTe₄ tetrahedron, angles 100 to 130°]", "As": "5 Te (1 at 2.64, 2 at 2.87 and 2 at 3.08 Å)", "Te1": "3 Mg at 2.79 Å and 2 Na at 3.11 Å", "Te2": "1 Mg at 2.79 Å, 2 As at 2.87 Å and 1 Na at 3.16 Å", "Te3": "3 As (1 at 2.64 and 2 at 3.08 Å) and 3 Na (2 at 3.18 and 1 at 3.48 Å)"}, "shortest_distances_of_other_pairs_Å": {"Mg–Mg": 3.51}, "lowest_mixture_of_other_formulas": [{"formula": "Na2Mg2Te3", "space_group": "C2/c", "share_of_atoms": 0.333, "formation_energy_eV_per_atom": -1.078, "structure_is_by_analogy": true}, {"formula": "NaTe3", "space_group": "P-3c1", "share_of_atoms": 0.286, "formation_energy_eV_per_atom": -0.471, "structure_is_from": "the Materials Project"}, {"formula": "MgTe2", "space_group": "Pa-3", "share_of_atoms": 0.214, "formation_energy_eV_per_atom": -0.716, "structure_is_from": "the Materials Project"}, {"formula": "As", "share_of_atoms": 0.167}], "energy_above_that_mixture_meV_per_atom": 57}, "notes_on_the_results": {"notes": ["DFT reaches this structure both by itself and after a learned potential has taken the relaxation's first steps. No distortion of lower symmetry was looked for, except any that an order of spins or orbitals brings, so the crystal may be unstable against one.", "The crystal's relaxation moved far from the starting structure.", "Through its 2 As, Te2 shares an edge with 1 Te, and corners with 6 Te (Te–As–Te 96 to 170°). Through its 3 As, Te3 shares edges with 3 Te, and corners with 6 Te (Te–As–Te 88 to 170°). That count leaves out Na and Mg.", "No moments survive from a start with parallel spins.", "The band gap is indirect, from a point near k = (0, 0.2, 0) to the zone-boundary point k = (0, 0, 0.5). The least direct gap lies at the zone-boundary point k = (0.5, 0, −0.5). Here k is in the reciprocal axes of the conventional cell."], "on_the_method": {"known_error": "On compounds with a large volume per atom in our tests, it missed measured formation enthalpies by 0.06 eV per atom and volumes by 1.7% on average. Its competing phases and elements may have used any of our builds. Put on one zero, their energies agreed within 0.13 meV per atom in nine of ten, but about one magnetic run in fifty ended in another state."}}, "run_times": {"relaxation_and_ground_state": ["The learned potential PET-MAD, first guess at the structure, which DFT may not use (12 atoms): 19 s on 4 vCPUs (AMD EPYC).", "r²SCAN+rVV10 single point, 3 runs (12 atoms): from 11 s (18 k-points) to 38 s (24 k-points, spin-polarised) on 4 vCPUs (Intel Xeon), summing to 86 s.", "r²SCAN+rVV10 single point (12 atoms, 100 k-points): 14 s on 16 vCPUs (Intel Xeon).", "r²SCAN+rVV10 relaxation, 2 runs (12 atoms): 16 s (18 k-points, 9 steps) and 21 s (30 k-points, 11 steps) on 16 vCPUs (Intel Xeon).", "r²SCAN+rVV10 relaxation (12 atoms, 18 k-points, 6 steps): 29 s on 4 vCPUs (Intel Xeon).", "r²SCAN+rVV10 single point with band energies, 3 runs (12 atoms, 30 k-points): from 6 s (bands at 25 k-points) to 18 s (bands at 58 k-points) on 16 vCPUs, summing to 35 s.", "r²SCAN+rVV10+SOC single point with band energies (12 atoms, 18 k-points, bands at 14 k-points): 17 s on 16 vCPUs (Intel Xeon).", "Together these used 36 vCPU-minutes."]}}